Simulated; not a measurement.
{"material": "amorphous SiO₂/largely crystalline HfO₂ with an oxide layer of 75% Ti and 25% Te", "family": "dipole layers between amorphous silica and largely crystalline hafnia", "design": {"dopant": "Ti", "codopant": "Te", "share": 25}, "added_cations_1e14_per_cm2": {"Te": 1.81, "Ti": 5.44}, "method": "Learned potentials made this structure. NEP89 quenched the two films, and PET-MAD relaxed them, and then, with every mass set to 25 u, melted the middle of the stack at 5000 K, held it at 3200 K for 4.5 ps, cooled it to 1400 K in 9 ps and then to 100 K, and relaxed it. r²SCAN at 500 eV (PAW, Γ point, dipole correction) then relaxed it for up to 12 steps, towards 0.12 eV/Å. Atoms tagged 0 stayed where the potentials put them, and those tagged 2 moved as one body. The undoped stacks' and crystalline oxides' values were calculated beforehand in the DFT code, with the same PAW files. A threshold shift is the vacuum step of a blank, which is the same stack with a layer of HfO₂, less this stack's.", "check_against_measurements": "This method missed its check: for six elements, differences between mean shifts were 0.32 V off, where 0.25 was allowed and predicting no change gives 0.44. That supports a large change's direction, and not its size. The other quantities are unchecked. No measured shift was compared for Te. Measured with Ti alone, in other stacks: about +0.25 V for 1 nm of its oxide (Maeng et al., Applied Physics Letters 96, 082905, 2010).", "limits": "There is no silicon channel, gate metal or fixed charge, and the layer was put at the interface by hand. The potentials have no explicit long-range electrostatics. PET-MAD's energies favour large dipoles more than r²SCAN's do, so it probably exaggerates differences between layers. The slab's free faces can set its gap. The melt's height is fixed by an assumed volume for each oxide, which the added thickness mostly repeats.", "note": "This is one small glass. Its step scatters from glass to glass by 0.6 to 1.2 V, depending on the layer, so only the mean of many is a prediction. A state's shares are as the DFT code divides it among the atoms, and another division would give other shares.", "zero_of_the_shifts": "The blank only adds HfO₂ to HfO₂, which should shift nothing, yet its vacuum step lies 0.26 ± 0.05 V from that of the stack with no layer, for an unknown cause. So the zero of these shifts is unsure by about that much, and those from the blank were mostly more negative than the measured ones.", "threshold_shift_of_all_cells_V": {"mean": -0.373, "standard_error": 0.063, "cells": 126, "mean_from_the_stack_with_no_layer": -0.104}, "r2SCAN": {"vacuum_step_hafnia_less_silica_eV": -1.122, "slab_gap_eV": 2.841, "highest_filled_state_shares": {"O": 0.94, "Si": 0.0, "Hf": 0.05, "Ti": 0.01, "Te": 0.0}, "lowest_empty_state_shares": {"O": 0.19, "Si": 0.0, "Hf": 0.03, "Ti": 0.77, "Te": 0.0}, "threshold_shift_V": -0.261, "largest_force_left_eV_per_angstrom": 0.097, "dopants": {"Te": {"effective_coordination_number": 3.41, "oxygen_bond_angstrom": 1.924, "share_of_its_oxygens_on_Si": 0.71, "share_of_its_oxygens_on_Hf": 0.14}, "Ti": {"effective_coordination_number": 4.46, "oxygen_bond_angstrom": 1.87, "share_of_its_oxygens_on_Si": 0.22, "share_of_its_oxygens_on_Hf": 0.65}}, "Si_O_Si_bridges": 42, "oxygens_on_one_Si": 12, "O_O_bonds": 0}, "structure_from_the_learned_potentials": {"cell_angstrom": [10.5, 10.5, 29.0], "elements": "O O O O O O O O Si O Si O O O Si O Si O O Si O Si O O Si Si Si O O O Si O O O Si O Si O O O Si O O O O O O O O Si Si Si Si O Si O O O O Si O O Si O Si O Si O O O Si Si Hf O O Hf Hf O O O O Hf O O O O O Hf O Hf O O O O Hf O O Hf O Hf O Hf O O O O O O Hf O O O O Hf Hf Hf O Hf O O Hf O O O Hf O Hf O O O Hf Hf O O Hf O Hf O O O Hf O Hf O O O O O O Ti O Ti O Te Te Ti Ti O O O O O O Ti Ti O O O", "tags": "001010101101101100101000000111100101010101101000101000101111001110101011212122221212212111121121211212122211222212112122112122122122112111121211111111111111111111111111", "positions_angstrom": [[5.346, 7.885, 5.478], [6.791, 5.822, 5.879], [6.543, 0.515, 10.339], [0.037, 2.566, 6.694], [9.51, 7.31, 10.359], [3.437, 4.273, 8.113], [5.096, 3.967, 11.037], [1.665, 0.792, 5.726], [6.017, 0.314, 11.864], [8.943, 1.568, 10.222], [1.586, 2.216, 6.488], [7.374, 5.044, 10.02], [1.38, 8.272, 11.562], [2.336, 8.826, 7.225], [7.934, 0.495, 9.499], [1.761, 3.59, 9.868], [7.77, 0.373, 6.327], [4.191, 5.452, 5.855], [7.504, 3.114, 11.653], [1.474, 7.513, 7.701], [3.58, 7.808, 13.16], [8.383, 5.905, 6.148], [7.542, 0.557, 7.922], [5.347, 9.317, 7.675], [9.937, 8.491, 5.938], [5.214, 8.133, 8.789], [2.143, 9.734, 5.863], [10.238, 3.458, 11.535], [8.001, 8.421, 12.039], [4.005, 8.238, 9.912], [10.048, 0.989, 14.027], [5.153, 6.782, 7.874], [8.458, 3.424, 8.014], [9.244, 1.065, 15.446], [2.932, 2.97, 8.928], [2.58, 9.405, 15.008], [5.375, 6.476, 6.277], [7.233, 0.22, 12.927], [8.534, 5.994, 7.773], [6.439, 5.241, 12.728], [9.028, 3.075, 6.516], [9.185, 1.926, 13.06], [10.038, 4.824, 9.382], [8.937, 9.77, 6.028], [0.946, 5.739, 11.319], [9.098, 7.178, 5.402], [3.725, 9.862, 5.422], [1.899, 6.135, 6.921], [8.715, 9.608, 9.732], [8.52, 4.809, 8.884], [8.158, 8.252, 10.409], [2.922, 4.879, 6.682], [5.168, 9.394, 6.046], [10.449, 7.977, 7.393], [8.24, 9.478, 13.247], [0.84, 8.941, 5.159], [6.694, 7.98, 9.66], [1.121, 0.883, 16.861], [9.81, 10.005, 13.355], [3.222, 7.926, 14.785], [6.382, 10.398, 5.613], [2.355, 1.893, 7.875], [0.631, 7.187, 10.628], [3.773, 2.133, 10.023], [8.971, 2.475, 11.581], [8.192, 1.866, 5.819], [4.178, 2.707, 11.509], [2.261, 3.598, 5.89], [1.495, 7.202, 9.256], [8.988, 4.465, 5.664], [0.556, 4.382, 10.529], [6.619, 4.42, 11.345], [4.004, 2.41, 23.416], [4.516, 2.558, 17.891], [2.715, 4.163, 23.786], [5.537, 0.764, 18.291], [1.338, 4.162, 22.316], [0.216, 9.412, 22.019], [7.996, 5.905, 21.825], [7.99, 9.407, 21.824], [7.17, 2.124, 18.023], [4.001, 9.41, 23.416], [4.007, 7.714, 19.057], [5.469, 5.911, 22.018], [5.155, 7.66, 23.837], [7.443, 4.129, 20.188], [2.742, 9.41, 21.833], [0.325, 7.482, 18.54], [1.083, 1.505, 14.066], [0.299, 4.174, 17.368], [5.039, 1.54, 12.233], [7.96, 7.658, 23.777], [6.758, 0.705, 20.082], [1.971, 6.853, 15.066], [1.338, 7.663, 22.317], [9.98, 2.625, 18.584], [2.71, 0.66, 23.787], [3.095, 2.607, 19.757], [9.257, 7.806, 19.726], [4.006, 5.91, 23.414], [4.429, 7.624, 15.822], [6.59, 4.161, 22.311], [1.593, 0.826, 20.063], [10.401, 7.662, 23.841], [5.157, 4.16, 23.838], [2.712, 7.663, 23.789], [1.382, 5.82, 18.098], [1.649, 7.494, 20.174], [9.249, 9.41, 23.408], [2.746, 5.914, 21.832], [0.219, 2.412, 22.02], [5.465, 9.412, 22.021], [4.035, 5.42, 17.651], [9.251, 2.411, 23.409], [7.706, 2.158, 16.04], [0.178, 0.597, 18.619], [5.152, 0.661, 23.84], [2.865, 5.705, 19.647], [7.959, 0.663, 23.773], [10.399, 0.661, 23.837], [2.964, 9.462, 19.604], [6.325, 9.296, 18.221], [7.962, 4.163, 23.786], [6.777, 7.638, 20.205], [6.582, 0.662, 22.308], [7.993, 2.419, 21.825], [7.899, 9.394, 19.685], [0.222, 5.913, 22.024], [10.404, 4.159, 23.839], [2.136, 3.279, 17.988], [1.336, 0.662, 22.316], [9.251, 5.909, 23.411], [3.355, 1.851, 15.502], [7.428, 7.589, 16.834], [6.585, 7.662, 22.307], [4.138, 4.222, 20.082], [5.309, 7.151, 17.579], [4.136, 0.693, 19.842], [6.598, 5.503, 15.573], [2.744, 2.408, 21.834], [7.953, 6.041, 19.74], [5.466, 2.412, 22.02], [8.226, 2.317, 19.719], [9.264, 0.525, 20.068], [1.462, 3.87, 15.648], [4.067, 4.239, 15.025], [9.77, 5.863, 15.589], [3.041, 3.095, 12.602], [7.995, 8.911, 14.734], [8.03, 5.682, 16.684], [1.255, 9.315, 18.544], [7.666, 9.401, 16.533], [8.89, 9.921, 17.85], [3.326, 9.005, 11.642], [0.124, 7.404, 14.927], [2.339, 2.857, 14.36], [5.787, 4.512, 14.341], [0.025, 8.191, 16.602], [6.578, 2.956, 14.657], [5.22, 9.42, 11.99], [9.38, 5.705, 18.257], [6.726, 5.706, 18.157], [6.558, 0.404, 16.296], [2.646, 0.292, 16.224], [3.594, 3.792, 16.875], [3.711, 10.224, 17.604], [1.59, 4.174, 20.257], [8.738, 3.871, 16.548]]}, "structure_after_r2SCAN": {"cell_angstrom": [10.5, 10.5, 29.0], "elements": "O O O O O O O O Si O Si O O O Si O Si O O Si O Si O O Si Si Si O O O Si O O O Si O Si O O O Si O O O O O O O O Si Si Si Si O Si O O O O Si O O Si O Si O Si O O O Si Si Hf O O Hf Hf O O O O Hf O O O O O Hf O Hf O O O O Hf O O Hf O Hf O Hf O O O O O O Hf O O O O Hf Hf Hf O Hf O O Hf O O O Hf O Hf O O O Hf Hf O O Hf O Hf O O O Hf O Hf O O O O O O Ti O Ti O Te Te Ti Ti O O O O O O Ti Ti O O O", "tags": "001010101101101100101000000111100101010101101000101000101111001110101011212122221212212111121121211212122211222212112122112122122122112111121211111111111111111111111111", "positions_angstrom": [[5.346, 7.885, 5.478], [6.791, 5.822, 5.879], [6.626, 0.455, 10.349], [0.037, 2.566, 6.694], [9.532, 7.255, 10.256], [3.437, 4.273, 8.113], [5.174, 3.949, 11.052], [1.665, 0.792, 5.726], [6.062, 0.252, 11.858], [9.032, 1.487, 10.224], [1.586, 2.216, 6.488], [7.369, 5.085, 9.986], [1.354, 8.277, 11.509], [2.336, 8.826, 7.225], [7.993, 0.455, 9.478], [1.787, 3.578, 9.884], [7.77, 0.373, 6.327], [4.191, 5.452, 5.855], [7.602, 3.095, 11.558], [1.474, 7.513, 7.701], [3.707, 7.458, 12.748], [8.383, 5.905, 6.148], [7.542, 0.557, 7.922], [5.347, 9.317, 7.675], [9.937, 8.491, 5.938], [5.214, 8.133, 8.789], [2.143, 9.734, 5.863], [10.33, 3.379, 11.574], [7.938, 8.323, 11.859], [4.002, 8.22, 9.877], [10.212, 0.767, 13.754], [5.153, 6.782, 7.874], [8.458, 3.424, 8.014], [9.553, 0.698, 15.24], [2.932, 2.97, 8.928], [2.843, 9.043, 14.61], [5.375, 6.476, 6.277], [7.273, 0.089, 12.931], [8.534, 5.994, 7.773], [6.607, 5.206, 12.697], [9.028, 3.075, 6.516], [9.217, 1.854, 13.067], [10.02, 4.752, 9.424], [8.937, 9.77, 6.028], [0.929, 5.726, 11.325], [9.098, 7.178, 5.402], [3.725, 9.862, 5.422], [1.899, 6.135, 6.921], [8.765, 9.55, 9.613], [8.52, 4.809, 8.884], [8.18, 8.192, 10.257], [2.922, 4.879, 6.682], [5.168, 9.394, 6.046], [10.449, 7.977, 7.393], [8.327, 9.34, 13.034], [0.84, 8.941, 5.159], [6.703, 7.964, 9.565], [1.474, 0.448, 16.482], [9.868, 9.908, 12.914], [3.384, 7.515, 14.384], [6.382, 10.398, 5.613], [2.355, 1.893, 7.875], [0.639, 7.164, 10.593], [3.881, 2.125, 9.917], [9.048, 2.417, 11.566], [8.192, 1.866, 5.819], [4.269, 2.655, 11.407], [2.261, 3.598, 5.89], [1.527, 7.153, 9.241], [8.988, 4.465, 5.664], [0.575, 4.35, 10.554], [6.702, 4.405, 11.31], [4.433, 1.984, 23.047], [4.864, 2.096, 17.548], [3.144, 3.737, 23.417], [5.918, 0.336, 17.966], [1.767, 3.736, 21.947], [0.645, 8.986, 21.651], [8.425, 5.479, 21.456], [8.42, 8.981, 21.456], [7.511, 1.741, 17.662], [4.43, 8.984, 23.048], [4.378, 7.278, 18.613], [5.898, 5.485, 21.649], [5.584, 7.234, 23.468], [7.87, 3.711, 19.815], [3.171, 8.984, 21.464], [0.718, 7.068, 18.152], [1.264, 1.181, 13.659], [0.596, 3.75, 17.092], [5.12, 1.522, 12.187], [8.389, 7.233, 23.409], [7.161, 0.303, 19.732], [2.094, 6.492, 14.618], [1.767, 7.237, 21.949], [10.319, 2.186, 18.202], [3.139, 0.234, 23.419], [3.457, 2.161, 19.396], [9.663, 7.381, 19.341], [4.435, 5.484, 23.045], [4.594, 7.157, 15.383], [7.018, 3.736, 21.942], [1.979, 0.41, 19.669], [10.83, 7.237, 23.472], [5.586, 3.735, 23.47], [3.141, 7.237, 23.42], [1.738, 5.384, 17.753], [2.062, 7.085, 19.796], [9.678, 8.984, 23.04], [3.175, 5.488, 21.464], [0.648, 1.987, 21.651], [5.894, 8.986, 21.652], [4.377, 4.957, 17.323], [9.68, 1.985, 23.041], [7.953, 1.807, 15.674], [0.541, 0.154, 18.248], [5.581, 0.236, 23.472], [3.267, 5.284, 19.272], [8.388, 0.237, 23.405], [10.828, 0.235, 23.469], [3.353, 9.012, 19.207], [6.724, 8.928, 17.91], [8.391, 3.738, 23.418], [7.201, 7.236, 19.866], [7.011, 0.236, 21.94], [8.422, 1.993, 21.457], [8.302, 8.974, 19.346], [0.65, 5.487, 21.656], [10.832, 3.734, 23.471], [2.482, 2.85, 17.581], [1.765, 0.236, 21.947], [9.68, 5.483, 23.043], [3.551, 1.568, 15.168], [7.667, 7.211, 16.43], [7.014, 7.236, 21.939], [4.506, 3.77, 19.701], [5.608, 6.622, 17.08], [4.521, 0.236, 19.495], [6.598, 5.183, 15.523], [3.173, 1.982, 21.465], [8.346, 5.641, 19.373], [5.895, 1.986, 21.651], [8.59, 1.888, 19.356], [9.666, 0.108, 19.72], [1.418, 3.506, 15.268], [4.16, 3.949, 14.73], [9.747, 5.666, 14.975], [3.029, 3.018, 12.371], [8.333, 8.628, 14.468], [8.336, 5.31, 16.301], [1.636, 8.891, 18.151], [7.962, 9.028, 16.262], [9.268, 9.491, 17.513], [3.346, 8.932, 11.573], [0.276, 7.148, 14.493], [2.429, 2.574, 14.078], [5.894, 4.277, 14.174], [0.313, 7.737, 16.239], [6.679, 2.715, 14.476], [5.216, 9.397, 11.967], [9.729, 5.334, 17.794], [7.09, 5.347, 17.871], [6.85, 0.032, 15.959], [3.008, -0.085, 15.856], [3.953, 3.303, 16.552], [4.079, 9.823, 17.221], [1.97, 3.735, 19.867], [8.994, 3.532, 16.162]]}, "run_times": ["melt and quench of 2 cells with the learned potential PET-MAD, 64 runs (168 atoms): 2,744 to 5,994 s each on 4 vCPUs (AMD EPYC, Intel Xeon).", "r²SCAN relaxation, 128 runs (168 atoms): 97 to 1,153 s each on 16 vCPUs (AMD EPYC, Intel Xeon).", "HSE06 single point, 4 runs (168 atoms): 422 to 689 s each on 16 vCPUs (AMD EPYC, Intel Xeon)."]}